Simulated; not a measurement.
{"formula": "Cd4Te2SeS", "space_group": "I-42m", "property": "point defect", "of": {"defect": "Te vacancy"}, "method": {"name": "HSE06 supercell at one k-point, with the atoms held where r²SCAN+rVV10 left them after a search in PBEsol, and corrected for its size", "program": "VASP 6.6.1, with our DFT code for the band gap and the permittivities, and pydefect 0.10.1 for the correction", "known_error": "Seven anion vacancies' levels were 0.5 eV from measured ones on average."}, "notes": ["Charges from +2 to 0 were calculated, in a supercell of 48 atoms whose images lie 11.7 Å apart. There, at one mean-value k-point, away from Γ, VASP relaxed seven defect structures with PBEsol, and then, with r²SCAN+rVV10, the best at each charge that the defect held. A relaxation stops, often at its first step in the second functional, once it is predicted to gain under 4 meV more in the first or 8 meV in the second, and that gain is counted. One that runs out of steps may have up to 50 meV left. The size correction (after Kumagai and Oba) uses a static permittivity of 10.2 to 10.3 by axis.", "The remaining notes are on the crystal's structure and ground state.", "Without spin–orbit coupling, a narrow gap in r²SCAN+rVV10 of a compound of Sb, Te, Hg or Tl can be too wide as well as too narrow.", "With spin–orbit coupling a gap in r²SCAN+rVV10 is usually too narrow, so it needn't be nearer the real one than the gap without."], "caution": "Some of these results are doubtful; see the notes after them.", "values": {"host_band_gap_eV": 1.38, "stable_charges": [2, 0], "further_charges_may_be_stable": true, "transition_levels": [{"charges": "+2/0", "above_valence_band_eV": 0.93, "below_conduction_band_eV": 0.44}]}, "structure": {"cell": {"a": 6.262, "c": 12.422}, "sites": [["Cd", "8i", 0.2426, 0.2426, 0.3871], ["Te", "4d", 0, 0.5, 0.25], ["Se", "2a", 0, 0, 0], ["S", "2b", 0, 0, 0.5]], "relaxed_in": "r²SCAN+rVV10", "starting_structure": "a calculated one from the Alexandria database"}, "ground_state": {"method": "r²SCAN+rVV10", "program": "our DFT code", "energy_above_hull_meV_per_atom": 26, "magnetic_order": "none"}, "notes_on_the_results": {"notes": ["VASP then ran HSE06 on three of the defect's structures and on the perfect cell, with the atoms held. Those are the states that were stable in r²SCAN or might become so, and the hybrid hasn't tested any other charge. The valence-band top is the perfect cell's highest level, moved by r²SCAN's step from its k-point to the true top, and the gap of 1.4 eV is HSE06's by our DFT code. These values leave out spin–orbit coupling, which narrows the ground state's gap by 0.21 eV.", "As the Fermi level rises through the gap, the defect's charge goes from +2 to 0. (+2/0) lies 0.93 eV above the valence-band top and 0.44 eV below the conduction-band bottom. It takes more than one electron at once (negative U), and there the charge +1 lies 0.38 eV higher by a hydrogen-like estimate. No negative state was found to be stable in the gap.", "Counting from the valence-band top, the study from r²SCAN+rVV10's energies, in the same gap, has (+2/0) at 0.73 eV.", "At a charge of +2, its 4 nearest Cd (at first 2.79 Å away) move about 0.5 Å outwards. At a charge of 0, its 4 nearest Cd (at first 2.79 Å away) move by up to 0.5 Å outwards and 0.7 Å inwards.", "No run was made at a negative charge, since the search stops where PBEsol shows no level of the defect's own for more electrons, so such a state isn't ruled out."]}, "run_times": {"this_property": ["Our DFT code, r²SCAN single point, 2 runs (8 atoms): 8 s (36 k-points) and 11 s (147 k-points) on 4 vCPUs (Intel Xeon).", "Our DFT code, r²SCAN single point with band energies, 3 runs (8 atoms): from 9 s (5×5×5 k-mesh, bands at 3 k-points) to 32 s (5×5×5 k-mesh, bands at 61 k-points) on 4 vCPUs (Intel Xeon), summing to 52 s.", "Our DFT code, HSE06 single point with band energies (8 atoms, 75 k-points, bands at 1 k-point): 85 s on 16 vCPUs (Intel Xeon).", "Our DFT code, r²SCAN DFPT Γ-point phonons, permittivity and Born charges with their ground state (8 atoms, 5×5×5 k-mesh, 9×9×9 k-mesh for the density and further k-points of its own for the field's response): 3.0 min on 4 vCPUs (Intel Xeon 6975P-C).", "pydefect, finite-size charge corrections, 8 runs: 2 to 3 s each on 4 vCPUs (AMD EPYC), summing to 17 s.", "Its runs, timed or not, include those on the perfect crystal, and the semilocal search for the defect's structures."]}}